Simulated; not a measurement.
{"formula": "MgSe", "space_group": "Fm-3m", "property": "surface energy and band edges", "of": {"face": "(3 1 1)", "termination": "half a plane of Se, with Mg at 0.82 Å beneath it as cut"}, "method": {"name": "r²SCAN on a slab, with HSE06 for the band edges that are marked so", "program": "dft", "known_error": "In our tests on ten faces, ionisation energies were on average 0.4 eV off in HSE06 and 0.8 in r²SCAN, and up to 1.1 and 1.7 too low (MgO), and seven faces' affinities 0.3 and 0.4 eV off on average, and up to 0.9 and 1.2; the surface energy is untested."}, "notes": ["The cut leaves half of one plane on each side, and a face that ends in a whole plane can have very different values.", "The cut breaks 20.1 Mg–Se (2.74 Å) bonds per nm², for the two new faces together.", "The slab is bare and stoichiometric. A learned potential (PET-OMat) chose its cut and starting positions, from which r²SCAN relaxed it, with its middle held. A reconstruction may have been missed.", "The remaining notes are on the crystal's structure and ground state.", "A real form can lie above another if it is made at high pressure or temperature. DFT can also misrank two forms, as r²SCAN puts rutile above anatase, and hcp Co above bcc.", "The gap in r²SCAN is typically 20 to 30% too narrow, by our tests."], "structure": {"cell": {"a": 5.473}, "sites": [["Mg", "4a", 0, 0, 0], ["Se", "4b", 0.5, 0.5, 0.5]], "relaxed_in": "r²SCAN", "starting_structure": "a measured one from the Crystallography Open Database", "slab": {"atoms": 52, "thickness_A": 21.5, "surface_cell": {"a": 6.7, "b": 7.74, "gamma": 73.2}}}, "values": {"surface_energy_J_per_m2": 0.65, "ionisation_energy_eV": 6.07, "electron_affinity_eV": 3.59, "ionisation_energy_hse06_eV": 6.3, "electron_affinity_hse06_eV": 3.65, "gap_at_face_eV": 2.47, "tensile_surface_stress_averaged_over_directions_N_per_m": 0.4, "outer_atoms_move_out_from_slab_middle_A": {"Se": 0.21}}, "ground_state": {"method": "r²SCAN", "program": "dft", "energy_above_hull_meV_per_atom": 11, "magnetic_order": "none"}, "notes_on_the_results": {"notes": ["Another cut of this face gives 0.72 J/m².", "The remaining notes are on the crystal's structure and ground state.", "The crystal lies 11 meV per atom above another structure of this formula, one from the Materials Project in space group P6_3mc."]}, "run_times": {"this_property": ["The learned potential PET-OMat, first guess at the structure, which DFT may not use (2 atoms): 8 s on 4 vCPUs (Intel Xeon).", "The learned potential PET-OMat, screening and relaxations of candidate slabs, 3 runs (at most 128 atoms): from 32 s (1 face) to 50 s (7 faces) on 16 vCPUs (AMD EPYC), summing to 1.9 min.", "r²SCAN relaxation in a fixed cell, 2 runs (25 k-points, cell with vacuum, 4 steps): 21 s (12 atoms) and 35 s (16 atoms) on 4 vCPUs (AMD EPYC).", "r²SCAN relaxation in a fixed cell, 8 runs (cell with vacuum): from 32 s (26 atoms, 9 k-points, 3 steps) to 3.4 min (72 atoms, 6 k-points, 4 steps) on 16 vCPUs (AMD EPYC), summing to 13 min.", "r²SCAN single point, 12 runs: from 2 s (2 atoms, 324 k-points) to 61 s (52 atoms, 3 k-points, cell with vacuum) on 4 vCPUs (AMD EPYC), summing to 4.7 min.", "r²SCAN single point, 7 runs (cell with vacuum): from 21 s (36 atoms, 16 k-points) to 98 s (72 atoms, 8 k-points) on 16 vCPUs (AMD EPYC), summing to 5.1 min.", "r²SCAN single point with band energies, 2 runs: 2 s (2 atoms, 6×6×6 k-mesh, bands at 1 k-point) and 30 s (16 atoms, 36 k-points, bands at 23 k-points, cell with vacuum) on 4 vCPUs (AMD EPYC).", "r²SCAN single point with band energies, 4 runs (cell with vacuum): from 58 s (36 atoms, 16 k-points, bands at 26 k-points) to 4.6 min (72 atoms, 8 k-points, bands at 18 k-points) on 16 vCPUs (AMD EPYC), summing to 8.3 min.", "HSE06 single point with band energies (2 atoms, 6×6×6 k-mesh, bands at 1 k-point): 7 s on 16 vCPUs (Intel Xeon).", "HSE06 single point, 5 runs (cell with vacuum): from 28 s (12 atoms, 16 k-points) to 40 min (52 atoms, 3 k-points) on 16 vCPUs (AMD EPYC), summing to 68 min.", "Together these used 26 vCPU-hours.", "These runs were for 5 cuts of its faces together."]}}